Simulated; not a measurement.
{"formula": "Sr6Rh2Ag", "space_group": "P-31m", "property": "relaxed structure and formation energy", "method": {"name": "r²SCAN", "program": "dft", "known_error": "On alloys and other crystals with few anions or none in our tests, it missed measured formation enthalpies by 0.05 eV per atom and volumes by 1.5% on average. Its competing phases and elements may have used any of our builds. Put on one zero, their energies agreed within 0.13 meV per atom in nine of ten, but about one magnetic run in fifty ended in another state."}, "notes": ["A learned potential took the relaxation's first steps, and DFT finished it. No distortion of lower symmetry was looked for, except any that an order of spins or orbitals brings, so the crystal may be unstable against one.", "The hull is built from a list of measured and predicted phases of these elements, in the same method. Most of those were relaxed by a learned potential and then loosely by DFT, which in a few left the potential's cell as it was.", "In our tests the cohesive energies of 22 transition metals missed by 0.4 eV per atom on average, and a compound carries its elements' errors in proportion.", "The states at the Fermi level are averaged over about 0.1 eV.", "The formation energy is relative to fcc Sr (ferromagnetic in r²SCAN, unlike the real metal; the moments lower that metal by about 8 meV per Sr atom), fcc Rh and fcc Ag.", "Our list of phases has no other structure of this formula, so none was compared."], "values": {"formation_energy_eV_per_atom": -0.163, "energy_above_hull_meV_per_atom": 54, "cohesive_energy_eV_per_atom": 2.89, "band_gap_eV": 0.0, "states_at_fermi_level_per_eV_per_atom": 0.6, "unenhanced_sommerfeld_coefficient_mJ_per_K2_per_mol_of_atoms": 1.4, "density_g_per_cm3": 3.98, "volume_Å3_per_atom": 38.92, "magnetic_order": "none", "dimensions_of_bonding": 3, "is_polar": false, "nearest_neighbours_Å": {"Sr–Rh": 2.94, "Sr–Ag": 3.27}, "neighbours": {"Sr": "2 Rh at 2.94 Å (94° apart) and 1 Ag at 3.27 Å", "Rh": "6 Sr at 2.94 Å [octahedron]", "Ag": "6 Sr at 3.27 Å [octahedron]"}, "lowest_mixture_of_other_formulas": [{"formula": "Sr5Rh2Ag", "space_group": "I4/mcm", "share_of_atoms": 0.778, "formation_energy_eV_per_atom": -0.232, "structure_is_by_analogy": true}, {"formula": "Sr6Rh", "space_group": "Pnma", "share_of_atoms": 0.194, "formation_energy_eV_per_atom": -0.149, "structure_is_from": "Alexandria"}, {"formula": "SrAg", "space_group": "Pnma", "share_of_atoms": 0.028, "formation_energy_eV_per_atom": -0.289, "structure_is_from": "the Materials Project"}], "energy_above_that_mixture_meV_per_atom": 54}, "structure": {"cell": {"a": 7.466, "c": 7.255}, "sites": [["Sr", "6k", 0.3493, 0, 0.2283], ["Rh", "2c", "1/3", "2/3", 0], ["Ag", "1b", 0, 0, 0.5]], "relaxed_in": "r²SCAN", "before_relaxation": {"source": "a calculated one from the Alexandria database", "space_group": "P-31m", "cell": {"a": 7.512, "c": 7.236}, "sites": [["Sr", "6k", 0.3493, 0, 0.2296], ["Rh", "2c", "1/3", "2/3", 0], ["Ag", "1b", 0, 0, 0.5]]}}, "notes_on_the_results": {"notes": ["No lower state came from starting with parallel spins. The first, coarse run had moments, which died in the relaxation."]}, "run_times": {"relaxation_and_ground_state": ["The learned potential PET-MAD, first guess at the structure, which DFT may not use (9 atoms): 11 s on 4 vCPUs (AMD EPYC).", "r²SCAN single point, 4 runs (9 atoms): from 9 s (5×5×5 k-mesh, light settings) to 31 s (5×5×5 k-mesh, spin-polarised, light settings) on 4 vCPUs (AMD EPYC), summing to 87 s.", "r²SCAN relaxation, 3 runs (9 atoms): from 12 s (7×7×7 k-mesh, 3 steps) to 17 s (5×5×5 k-mesh, spin-polarised, 5 steps) on 16 vCPUs (AMD EPYC), summing to 45 s.", "r²SCAN single point with band energies (9 atoms, 150 k-points, bands at 106 k-points): 13 s on 16 vCPUs (AMD EPYC).", "Together these used 22 vCPU-minutes."]}}